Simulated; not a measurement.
{"series": "Ions by the loss of Br from MFBr3, in the gas", "what_changes": "the central atom, M", "about": "These values are gathered from the members' own records, and the series may have further members that aren't given here. A pair of members is compared in the methods that have both. The methods disagree on it if two put it in opposite orders, each by more than any stated margin, and it's otherwise too close to tell if one is within that margin. Signs are counted likewise. A percentage is null where the mean size is within the margin. Agreement between methods doesn't show that they're right.", "quantities": [{"quantity": "the threshold at 0 K of dissociative attachment, with the electron on what is lost, in eV", "methods_and_checks": ["A threshold is the least energy that an electron has to bring for the parts at rest, with no barrier or resonance calculated, and a negative one means that the step gives out energy. Single points in PySCF, in a triple-zeta basis with diffuse functions (quadruple zeta for CCSD(T)), on ωB97X-D3(BJ) structures, with a shared spin–orbit shift and, unless the value is vertical, zero-point energy. A member may never have been made. Each ion has the lowest form that any start reached. Other isomers weren't searched for, and may lie lower. Thresholds of attachment aren't checked against measurements."], "members": [{"member": "e⁻ + CFBr3 → CFBr2 + Br⁻", "ωB97M-V": -0.75, "PBE0-D3(BJ)": -0.84, "r²SCAN-D4": -0.95, "B2GP-PLYP-D3(BJ)": -0.78, "CCSD(T)": -0.76}, {"member": "e⁻ + SiFBr3 → SiFBr2 + Br⁻", "ωB97M-V": 0.69, "PBE0-D3(BJ)": 0.58, "r²SCAN-D4": 0.51, "B2GP-PLYP-D3(BJ)": 0.64, "CCSD(T)": 0.66}, {"member": "e⁻ + GeFBr3 → GeFBr2 + Br⁻", "ωB97M-V": -0.16, "PBE0-D3(BJ)": -0.13, "r²SCAN-D4": -0.21, "B2GP-PLYP-D3(BJ)": -0.06, "CCSD(T)": -0.06}, {"member": "e⁻ + SnFBr3 → SnFBr2 + Br⁻", "ωB97M-V": -0.32, "PBE0-D3(BJ)": -0.32, "r²SCAN-D4": -0.39, "B2GP-PLYP-D3(BJ)": -0.27, "CCSD(T)": -0.24}], "agreement": {"margin": 0.05, "all methods": {"on_each_member's_sign": {"agree": 4, "disagree": 0}, "on_each_pair's_order": {"agree": 6, "disagree": 0}}, "PBE0-D3(BJ) against ωB97M-V": {"on_each_member's_sign": {"agree": 4, "disagree": 0}, "on_each_pair's_order": {"agree": 6, "disagree": 0}, "mean_difference": -0.0425, "mean_absolute_difference_as_percent_of_the_mean_size": 12.0, "mean_absolute_difference_in_changes_between_members_as_percent_of_their_mean_size": 11.4}, "r²SCAN-D4 against ωB97M-V": {"on_each_member's_sign": {"agree": 4, "disagree": 0}, "on_each_pair's_order": {"agree": 6, "disagree": 0}, "mean_difference": -0.125, "mean_absolute_difference_as_percent_of_the_mean_size": 26.0, "mean_absolute_difference_in_changes_between_members_as_percent_of_their_mean_size": 12.5}, "B2GP-PLYP-D3(BJ) against ωB97M-V": {"on_each_member's_sign": {"agree": 4, "disagree": 0}, "on_each_pair's_order": {"agree": 6, "disagree": 0}, "mean_difference": 0.0175, "mean_absolute_difference_as_percent_of_the_mean_size": 12.0, "mean_absolute_difference_in_changes_between_members_as_percent_of_their_mean_size": 11.8}, "CCSD(T) against ωB97M-V": {"on_each_member's_sign": {"agree": 4, "disagree": 0}, "on_each_pair's_order": {"agree": 6, "disagree": 0}, "mean_difference": 0.035, "mean_absolute_difference_as_percent_of_the_mean_size": 11.5, "mean_absolute_difference_in_changes_between_members_as_percent_of_their_mean_size": 10.7}}}, {"quantity": "the threshold at 0 K of dissociative ionisation, in eV", "methods_and_checks": ["A threshold is the least energy that an electron has to bring for the parts at rest, with no barrier or resonance calculated, and a negative one means that the step gives out energy. Single points in PySCF, in a triple-zeta basis with diffuse functions (quadruple zeta for CCSD(T)), on ωB97X-D3(BJ) structures, with a shared spin–orbit shift and, unless the value is vertical, zero-point energy. A member may never have been made. Each ion has the lowest form that any start reached. Other isomers weren't searched for, and may lie lower. The check that follows covers only the members that are marked as within it. On 16 measured thresholds of dissociative ionisation (of halomethanes, three hydrides and three carbonyls), ωB97M-V is off by a mean of 0.25 eV (2.1%), which passes the limit of 3% that was set beforehand, as do its trends."], "members": [{"member": "e⁻ + CFBr3 → CFBr2⁺ + Br + 2 e⁻", "note": "It's within the check.", "ωB97M-V": 10.41, "PBE0-D3(BJ)": 10.46, "r²SCAN-D4": 10.4, "B2GP-PLYP-D3(BJ)": 10.42, "CCSD(T)": 10.51}, {"member": "e⁻ + SiFBr3 → SiFBr2⁺ + Br + 2 e⁻", "ωB97M-V": 11.75, "PBE0-D3(BJ)": 11.85, "r²SCAN-D4": 11.87, "B2GP-PLYP-D3(BJ)": 11.76, "CCSD(T)": 11.81}, {"member": "e⁻ + GeFBr3 → GeFBr2⁺ + Br + 2 e⁻", "ωB97M-V": 11.63, "PBE0-D3(BJ)": 11.71, "r²SCAN-D4": 11.76, "B2GP-PLYP-D3(BJ)": 11.67, "CCSD(T)": 11.69}, {"member": "e⁻ + SnFBr3 → SnFBr2⁺ + Br + 2 e⁻", "ωB97M-V": 11.61, "PBE0-D3(BJ)": 11.65, "r²SCAN-D4": 11.71, "B2GP-PLYP-D3(BJ)": 11.64, "CCSD(T)": 11.67}], "agreement": {"margin": 0.05, "all methods": {"on_each_member's_sign": {"agree": 4, "disagree": 0}, "on_each_pair's_order": {"agree": 5, "disagree": 0, "too_close_to_tell": 1}}, "PBE0-D3(BJ) against ωB97M-V": {"on_each_member's_sign": {"agree": 4, "disagree": 0}, "on_each_pair's_order": {"agree": 5, "disagree": 0, "too_close_to_tell": 1}, "mean_difference": 0.0675, "mean_absolute_difference_as_percent_of_the_mean_size": 0.6, "mean_absolute_difference_in_changes_between_members_as_percent_of_their_mean_size": 5.2}, "r²SCAN-D4 against ωB97M-V": {"on_each_member's_sign": {"agree": 4, "disagree": 0}, "on_each_pair's_order": {"agree": 5, "disagree": 0, "too_close_to_tell": 1}, "mean_difference": 0.085, "mean_absolute_difference_as_percent_of_the_mean_size": 0.8, "mean_absolute_difference_in_changes_between_members_as_percent_of_their_mean_size": 10.9}, "B2GP-PLYP-D3(BJ) against ωB97M-V": {"on_each_member's_sign": {"agree": 4, "disagree": 0}, "on_each_pair's_order": {"agree": 5, "disagree": 0, "too_close_to_tell": 1}, "mean_difference": 0.0225, "mean_absolute_difference_as_percent_of_the_mean_size": 0.2, "mean_absolute_difference_in_changes_between_members_as_percent_of_their_mean_size": 2.7}, "CCSD(T) against ωB97M-V": {"on_each_member's_sign": {"agree": 4, "disagree": 0}, "on_each_pair's_order": {"agree": 5, "disagree": 0, "too_close_to_tell": 1}, "mean_difference": 0.07, "mean_absolute_difference_as_percent_of_the_mean_size": 0.6, "mean_absolute_difference_in_changes_between_members_as_percent_of_their_mean_size": 3.0}}}, {"quantity": "the threshold at 0 K of dissociative attachment, with the electron on what remains, in eV", "methods_and_checks": ["A threshold is the least energy that an electron has to bring for the parts at rest, with no barrier or resonance calculated, and a negative one means that the step gives out energy. Single points in PySCF, in a triple-zeta basis with diffuse functions (quadruple zeta for CCSD(T)), on ωB97X-D3(BJ) structures, with a shared spin–orbit shift and, unless the value is vertical, zero-point energy. A member may never have been made. Each ion has the lowest form that any start reached. Other isomers weren't searched for, and may lie lower. Thresholds of attachment aren't checked against measurements."], "members": [{"member": "e⁻ + CFBr3 → CFBr2⁻ + Br", "ωB97M-V": 0.14, "PBE0-D3(BJ)": 0.25, "r²SCAN-D4": 0.09, "B2GP-PLYP-D3(BJ)": 0.19, "CCSD(T)": 0.12}, {"member": "e⁻ + SiFBr3 → SiFBr2⁻ + Br", "ωB97M-V": 0.84, "PBE0-D3(BJ)": 1.0, "r²SCAN-D4": 1.08, "B2GP-PLYP-D3(BJ)": 0.98, "CCSD(T)": 0.95}, {"member": "e⁻ + GeFBr3 → GeFBr2⁻ + Br", "ωB97M-V": -0.8, "PBE0-D3(BJ)": -0.6, "r²SCAN-D4": -0.59, "B2GP-PLYP-D3(BJ)": -0.62, "CCSD(T)": -0.64}, {"member": "e⁻ + SnFBr3 → SnFBr2⁻ + Br", "ωB97M-V": -1.13, "PBE0-D3(BJ)": -1.0, "r²SCAN-D4": -0.98, "B2GP-PLYP-D3(BJ)": -1.11, "CCSD(T)": -1.07}], "agreement": {"margin": 0.05, "all methods": {"on_each_member's_sign": {"agree": 4, "disagree": 0}, "on_each_pair's_order": {"agree": 6, "disagree": 0}}, "PBE0-D3(BJ) against ωB97M-V": {"on_each_member's_sign": {"agree": 4, "disagree": 0}, "on_each_pair's_order": {"agree": 6, "disagree": 0}, "mean_difference": 0.15, "mean_absolute_difference_as_percent_of_the_mean_size": 20.6, "mean_absolute_difference_in_changes_between_members_as_percent_of_their_mean_size": 4.4}, "r²SCAN-D4 against ωB97M-V": {"on_each_member's_sign": {"agree": 4, "disagree": 0}, "on_each_pair's_order": {"agree": 6, "disagree": 0}, "mean_difference": 0.138, "mean_absolute_difference_as_percent_of_the_mean_size": 22.3, "mean_absolute_difference_in_changes_between_members_as_percent_of_their_mean_size": 13.6}, "B2GP-PLYP-D3(BJ) against ωB97M-V": {"on_each_member's_sign": {"agree": 4, "disagree": 0}, "on_each_pair's_order": {"agree": 6, "disagree": 0}, "mean_difference": 0.0975, "mean_absolute_difference_as_percent_of_the_mean_size": 13.4, "mean_absolute_difference_in_changes_between_members_as_percent_of_their_mean_size": 8.3}, "CCSD(T) against ωB97M-V": {"on_each_member's_sign": {"agree": 4, "disagree": 0}, "on_each_pair's_order": {"agree": 6, "disagree": 0}, "mean_difference": 0.0775, "mean_absolute_difference_as_percent_of_the_mean_size": 12.0, "mean_absolute_difference_in_changes_between_members_as_percent_of_their_mean_size": 8.6}}}]}